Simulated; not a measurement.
{"formula": "ScAlTe3", "space_group": "Ama2", "property": "Raman spectrum", "method": {"name": "harmonic modes at Γ, from force constants by displacements in r²SCAN+rVV10, and Born charges and Raman tensors by perturbation theory in r²SCAN, with Placzek's formula for a powder's areas at 532 nm and 300 K, off resonance", "program": "The DFT code, with our own scripts for the modes, their symmetries and their areas", "known_error": "In our tests on 40 insulators, half of 110 measured Raman lines were met within 1.4%, and nine in ten within 7%; the line of largest area was the one that is measured strongest in 8 of 10 crystals (whose spectra we took from memory), and no efficiency was set against a measured one."}, "notes": ["Strongest means of largest area. Widths aren't calculated, and a narrow line may stand taller.", "Only a few kinds of bond are examined in naming a mode's motion, so it may also stretch others.", "Stability away from Γ wasn't calculated.", "The values leave out spin–orbit coupling.", "The remaining notes are on the crystal's structure and ground state.", "Without spin–orbit coupling, a narrow gap in r²SCAN+rVV10 of a compound of Sb, Te, Hg or Tl can be too wide as well as too narrow.", "With spin–orbit coupling a gap in r²SCAN+rVV10 is usually too narrow, so it needn't be nearer the real one than the gap without."], "caution": "Some of these results are doubtful; see the notes after them.", "values": {"lines_allowed_by_symmetry": 27, "strongest_line_cm-1": 55, "strongest_line_percent_of_area": 18, "strongest_line_efficiency_1e-9_per_cm_per_sr": 2200, "total_efficiency_1e-9_per_cm_per_sr": 12000, "lines": [{"frequency_cm-1": 36, "symmetry": "A2", "area_percent_of_strongest": null, "kinetic_energy_and_motion": "Te 84%"}, {"frequency_cm-1": 39, "symmetry": "B2", "area_percent_of_strongest": null, "kinetic_energy_and_motion": "Te 88%"}, {"frequency_cm-1": 55, "symmetry": "A1", "area_percent_of_strongest": 100, "kinetic_energy_and_motion": "Te 89%"}, {"frequency_cm-1": 57, "symmetry": "A1", "area_percent_of_strongest": 50, "kinetic_energy_and_motion": "Te 94%"}, {"frequency_cm-1": 63, "symmetry": "B1", "area_percent_of_strongest": 6, "kinetic_energy_and_motion": "Te 86%"}, {"frequency_cm-1": 65, "symmetry": "A2", "area_percent_of_strongest": 22, "kinetic_energy_and_motion": "Te 84%"}, {"frequency_cm-1": 67, "symmetry": "B2", "area_percent_of_strongest": 3, "kinetic_energy_and_motion": "Te 88%"}, {"frequency_cm-1": 78, "symmetry": "B2", "area_percent_of_strongest": 1, "kinetic_energy_and_motion": "Te 93%"}, {"frequency_cm-1": 87, "symmetry": "B1", "area_percent_of_strongest": 66, "kinetic_energy_and_motion": "Te 99%"}, {"frequency_cm-1": 88, "symmetry": "A2", "area_percent_of_strongest": "<1", "kinetic_energy_and_motion": "Te 99%"}, {"frequency_cm-1": 88, "symmetry": "A1", "area_percent_of_strongest": 81, "kinetic_energy_and_motion": "Te 87%"}, {"frequency_cm-1": 114, "symmetry": "A1", "area_percent_of_strongest": 48, "kinetic_energy_and_motion": "Te 86%"}, {"frequency_cm-1": 132, "symmetry": "A1", "area_percent_of_strongest": 97, "kinetic_energy_and_motion": "Te 92%"}, {"frequency_cm-1": 134, "symmetry": "B2", "area_percent_of_strongest": 2, "kinetic_energy_and_motion": "Te 96%"}, {"frequency_cm-1": 136, "symmetry": "B2", "area_percent_of_strongest": 6, "kinetic_energy_and_motion": "Te 96%"}, {"frequency_cm-1": 176, "symmetry": "A2", "area_percent_of_strongest": "<1", "kinetic_energy_and_motion": "Sc 85%, Te 15%"}, {"frequency_cm-1": 177, "symmetry": "B1", "area_percent_of_strongest": 4, "kinetic_energy_and_motion": "Sc 85%, Te 15%"}, {"frequency_cm-1": 189, "symmetry": "A1", "area_percent_of_strongest": 12, "kinetic_energy_and_motion": "Sc 70%, Te 28%"}, {"frequency_cm-1": 206, "symmetry": "B2", "area_percent_of_strongest": 6, "kinetic_energy_and_motion": "Sc 85%"}, {"frequency_cm-1": 228, "symmetry": "B2", "area_percent_of_strongest": 3, "kinetic_energy_and_motion": "Sc 73%, Te 21%"}, {"frequency_cm-1": 228, "symmetry": "A1", "area_percent_of_strongest": 10, "kinetic_energy_and_motion": "Sc 73%, Te 18%"}, {"frequency_cm-1": 267, "symmetry": "B1", "area_percent_of_strongest": "<1", "kinetic_energy_and_motion": "Al 84%, Te 16%; stretches Al–Te"}, {"frequency_cm-1": 268, "symmetry": "A2", "area_percent_of_strongest": 2, "kinetic_energy_and_motion": "Al 83%, Te 17%; stretches Al–Te"}, {"frequency_cm-1": 304, "symmetry": "B2", "area_percent_of_strongest": 2, "kinetic_energy_and_motion": "Al 78%; stretches Al–Te"}, {"frequency_cm-1": 314, "symmetry": "A1", "area_percent_of_strongest": 10, "kinetic_energy_and_motion": "Al 77%; stretches Al–Te"}, {"frequency_cm-1": 342, "symmetry": "A1", "area_percent_of_strongest": 14, "kinetic_energy_and_motion": "Al 88%; stretches Al–Te"}, {"frequency_cm-1": 347, "symmetry": "B2", "area_percent_of_strongest": "<1", "kinetic_energy_and_motion": "Al 87%; stretches Al–Te"}], "optical_modes_by_where_symmetry_allows_them": {"Raman": "5A2", "Raman and infrared": "9A1 + 4B1 + 9B2"}, "mean_electronic_permittivity": 7.73}, "structure": {"cell": {"a": 4.152, "b": 23.335, "c": 6.892}, "sites": [["Sc", "4b", 0.25, 0.1709, 0], ["Al", "4b", 0.25, 0.3725, 0.0813], ["Te", "4b", 0.25, 0.0732, 0.7312], ["Te", "4b", 0.25, 0.2722, 0.2595], ["Te", "4b", 0.25, 0.3878, 0.7106]], "relaxed_in": "r²SCAN+rVV10", "starting_structure": "a calculated one from the Alexandria database"}, "ground_state": {"method": "r²SCAN+rVV10", "program": "dft", "energy_above_hull_meV_per_atom": 18, "magnetic_order": "none"}, "notes_on_the_results": {"notes": ["Its lines under 50 cm⁻¹ aren't counted among the strongest, in the shares or in the efficiencies. They lie close to the laser's own line, and their areas go nearly as the inverse square of an unsure frequency. As calculated, and in percent of the strongest line above 50 cm⁻¹, those areas are 14 at 36 and under 1 at 39 cm⁻¹.", "The line at 132 cm⁻¹ is 97% as strong as the strongest, so a small error could make them change places.", "A spectrum might not resolve the strongest and the line at 56.8 cm⁻¹. As one line, they would have an efficiency of 3232 × 10⁻⁹ per cm and steradian, but only vibrations that symmetry makes equal count as one line here.", "For the three strongest lines above 50 cm⁻¹, the sites with at least 15% of the kinetic energy are: Te2 (43%) and Te1 (41%) in the A1 line at 55 cm⁻¹; Te3 (37%), Te1 (28%) and Te2 (28%) in the A1 line at 132 cm⁻¹; Te1 (74%) in the A1 line at 88 cm⁻¹. An element's sites are numbered in the structure's order.", "With a least direct gap of only 0.98 eV in r²SCAN+rVV10, the Raman strengths are rough, and in our test a gap of 1.2 eV gave ZnO the wrong strongest line. They grow fast as a gap narrows, so any error in the gap shows in them, and a laser of 2.33 eV that is near the real gap, or above it, gives other strengths, by resonance.", "Polar modes are given at their transverse frequencies, with only the Raman area that is scattered within about 15 cm⁻¹ of those. Their longitudinal and oblique waves scatter at other frequencies, up to 361 cm⁻¹, and are left out of the lines, the total and the shares.", "The remaining notes are on the crystal's structure and ground state.", "In a separate calculation of its elastic constants at 0 K, a strain lowered the structure's energy, so it came out mechanically unstable. These values are for it undistorted."]}, "run_times": {"this_property": ["r²SCAN+rVV10 finite-difference Γ-point phonons with their ground state (10 atoms, 80 k-points): 2.7 min on 16 vCPUs (Intel Xeon).", "r²SCAN DFPT permittivity and Born charges with their ground state (10 atoms, 80 k-points, 308-point k-mesh for the density and further k-points of its own for the field's response): 2.1 min on 16 vCPUs (AMD EPYC).", "r²SCAN DFPT Raman tensors and χ⁽²⁾ with their ground state (10 atoms, 36 k-points, 1,125-point k-mesh for the density and further k-points of its own for the field's response): 21 min on 16 vCPUs (Intel Xeon).", "Together these used 6.9 vCPU-hours."]}}